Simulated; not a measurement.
{"formula": "Y4PTe3", "space_group": "Cmmm", "property": "electric field gradients and quadrupole couplings", "method": {"name": "r²SCAN+rVV10", "program": "dft", "known_error": "In our tests on 74 crystals, 83 quadrupole couplings of various elements lay typically 10% from the measured ones, and within 25% four times in five, though small ones can be far off."}, "notes": ["The gradients are for atoms at rest. Vzz is the tensor's principal value of largest size. A site's number counts its element's sites in the structure's order.", "Spin–orbit coupling is left out, which can move the gradients at and beside Te. In our tests it moved some heavy elements' by next to nothing, and Bi's in Bi₂Se₃ by over half."], "caution": "Some of these results are doubtful; see the notes after them.", "structure": {"cell": {"a": 8.661, "b": 12.095, "c": 4.197}, "sites": [["Y", "4g", 0.2846, 0, 0], ["Y", "4j", 0, 0.2729, 0.5], ["P", "2c", 0.5, 0, 0.5], ["Te", "2d", 0, 0, 0.5], ["Te", "4e", 0.25, 0.25, 0]], "relaxed_in": "r²SCAN+rVV10", "starting_structure": "a calculated one from the Alexandria database"}, "values": {"sites": {"Y1": {"Vzz_1e21_V_per_m2": 1.43, "asymmetry": 0.06}, "Y2": {"Vzz_1e21_V_per_m2": -1.93, "asymmetry": 0.41}, "P": {"Vzz_1e21_V_per_m2": -0.58, "asymmetry": 0.61, "Vzz_axis": "along b (towards a neighbouring Y)"}, "Te1": {"Vzz_1e21_V_per_m2": -4.25, "asymmetry": 0.35}, "Te2": {"Vzz_1e21_V_per_m2": 2.89, "asymmetry": 0.9}}}, "ground_state": {"method": "r²SCAN+rVV10", "program": "dft", "energy_above_hull_meV_per_atom": 17, "magnetic_order": "none"}, "notes_on_the_results": {"notes": ["By Löwdin's projections, P's p orbital along the axis of Vzz holds 1.35 electrons, and the two across it 1.35 each on average. These counts move charge from anions to cations, so they compare only between sites with like neighbours, and to about 0.03 electron. In our tests an imbalance of under 0.2 electron followed the gradient poorly.", "At Y1, Y2, Te1 and Te2, a coarser mesh of k-points may change the gradient by up to a quarter, or by 0.04 × 10²¹ V/m² where it is small.", "Where the asymmetry is near 1, Vzz's sign and axis say little."]}, "run_times": {"this_property": ["r²SCAN+rVV10 single point with electric field gradients, 2 runs (8 atoms): 13 s (864 k-points) and 20 s (1,920 k-points) on 16 vCPUs (AMD EPYC).", "r²SCAN+rVV10 single point (8 atoms, 384 k-points): 35 s on 4 vCPUs (AMD EPYC).", "Together these used 11 vCPU-minutes."]}}